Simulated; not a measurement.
{"formula": "BaCaS2", "space_group": "R-3m", "property": "relaxed structure and formation energy", "method": {"name": "r²SCAN+rVV10", "program": "dft", "known_error": "On compounds with a large volume per atom in our tests, it missed measured formation enthalpies by 0.06 eV per atom and volumes by 1.7% on average. Its competing phases and elements may have used any of our builds. Put on one zero, their energies agreed within 0.13 meV per atom in nine of ten, but about one magnetic run in fifty ended in another state."}, "notes": ["A learned potential took the relaxation's first steps, and DFT finished it. No distortion of lower symmetry was looked for, except any that an order of spins or orbitals brings, so the crystal may be unstable against one.", "The hull is built from a list of measured and predicted phases of these elements, in the same method. Most of those were relaxed by a learned potential and then loosely by DFT, which in a few left the potential's cell as it was.", "The formation energy is relative to bcc Ba, fcc Ca and orthorhombic S₈.", "Our list of phases has no other structure of this formula, so none was compared.", "The gap in r²SCAN+rVV10 is typically 20 to 30% too narrow, by our tests."], "values": {"formation_energy_eV_per_atom": -2.417, "energy_above_hull_meV_per_atom": 50, "cohesive_energy_eV_per_atom": 5.07, "band_gap_eV": 2.41, "gap_is_direct": false, "least_direct_gap_eV": 2.86, "density_g_per_cm3": 3.65, "volume_Å3_per_atom": 27.48, "magnetic_order": "none", "dimensions_of_bonding": 3, "is_polar": false, "nearest_neighbours_Å": {"Ca–S": 2.91, "Ba–S": 3.13}, "neighbours": {"Ba": "6 S at 3.13 Å [BaS₆ octahedron, angles 85 to 95°]", "Ca": "6 S at 2.91 Å [CaS₆ octahedron, angles 86 to 94°]", "S": "3 Ca at 2.91 Å and 3 Ba at 3.13 Å"}, "lowest_mixture_of_other_formulas": [{"formula": "BaS", "space_group": "Fm-3m", "share_of_atoms": 0.5, "formation_energy_eV_per_atom": -2.448, "structure_is_from": "the Materials Project"}, {"formula": "CaS", "space_group": "Fm-3m", "share_of_atoms": 0.5, "formation_energy_eV_per_atom": -2.485, "structure_is_from": "the Materials Project"}], "energy_above_that_mixture_meV_per_atom": 50}, "structure": {"cell": {"a": 4.254, "c": 21.043}, "sites": [["Ba", "3a", 0, 0, 0], ["Ca", "3b", 0, 0, 0.5], ["S", "6c", 0, 0, 0.2408]], "relaxed_in": "r²SCAN+rVV10", "before_relaxation": {"source": "a calculated one from the Alexandria database", "space_group": "R-3m", "cell": {"a": 4.299, "c": 21.18}, "sites": [["Ba", "3a", 0, 0, 0], ["Ca", "3b", 0, 0, 0.5], ["S", "6c", 0, 0, 0.2408]]}}, "notes_on_the_results": {"notes": ["Through its 6 S, Ba shares edges with 6 Ba and 6 Ca, and corners with 6 Ca. Through its 6 S, Ca shares edges with 6 Ba and 6 Ca, and corners with 6 Ba.", "No moments survive from a start with parallel spins.", "The band gap is indirect, from Γ to the zone-boundary point k = (0, 0.5, 1). The least direct gap lies at the zone-boundary point k = (0, 0.5, 1). Here k is in the reciprocal axes of the conventional cell."]}, "run_times": {"relaxation_and_ground_state": ["The learned potential PET-MAD, first guess at the structure, which DFT may not use (4 atoms): 20 s on 4 vCPUs (AMD EPYC).", "r²SCAN+rVV10 single point, 2 runs (4 atoms): 8 s (108 k-points, spin-polarised) and 9 s (392 k-points) on 4 vCPUs (AMD EPYC).", "r²SCAN+rVV10 relaxation (4 atoms, 108 k-points, 5 steps): 8 s on 4 vCPUs (AMD EPYC).", "r²SCAN+rVV10 single point with band energies, 2 runs (4 atoms, 108 k-points): 7 s (bands at 8 k-points) and 8 s (bands at 68 k-points) on 4 vCPUs (AMD EPYC).", "Together these used 4.0 vCPU-minutes."]}}